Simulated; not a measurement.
{"formula": "C2H12MoN6O4", "space_group": "P2_1/m", "property": "relaxed structure and formation energy", "method": {"name": "r²SCAN+rVV10", "program": "dft", "known_error": "On molecular and organic crystals with hydrogen in our tests, none with a Hubbard U, it put 14 formation energies 0.1 eV per atom below their measured enthalpies, and made volumes 5% too small, on average. Its competing phases and elements may have used any of our builds. Put on one zero, their energies agreed within 0.13 meV per atom in nine of ten, but about one magnetic run in fifty ended in another state."}, "notes": ["A learned potential took the relaxation's first steps, and DFT finished it. No distortion of lower symmetry was looked for, except any that an order of spins or orbitals brings, so the crystal may be unstable against one.", "The hull is built from a list of measured and predicted phases of these elements, in the same method. Most of those were relaxed by a learned potential and then loosely by DFT, which in a few left the potential's cell as it was.", "In our tests the cohesive energies of 22 transition metals missed by 0.4 eV per atom on average, and a compound carries its elements' errors in proportion.", "The formation energy leaves out zero-point energy, which matters with so much hydrogen, and in our tests those of compounds rich in N–H bonds lay 0.06 to 0.19 eV per atom below their measured enthalpies.", "The cohesive energy is relative to free atoms, and not to free molecules.", "The groups are judged by their atoms' distances, and leave out bonds to metals.", "A label such as C1 counts that element's sites, in the structure's order.", "The formation energy is relative to bcc Mo, graphite, O₂ molecules, N₂ molecules and H₂ molecules.", "Our list of phases has no other structure of this formula, so none was compared.", "In a crystal of molecules, the gap in r²SCAN+rVV10 was typically 35 to 45% narrower than by G₀W₀ in our tests."], "structure": {"cell": {"a": 6.451, "b": 7.039, "c": 10.303, "beta": 98.44}, "sites": [["Mo", "2e", 0.2301, 0.25, 0.24], ["C", "2e", 0.4197, 0.25, 0.8882], ["C", "2e", 0.8008, 0.25, 0.4981], ["O", "2e", 0.2467, 0.25, 0.4117], ["O", "2e", 0.4897, 0.25, 0.1999], ["O", "4f", 0.1004, 0.0409, 0.1768], ["N", "2e", 0.6265, 0.25, 0.8904], ["N", "2e", 0.8854, 0.25, 0.6238], ["N", "4f", 0.237, 0.5863, 0.5662], ["N", "4f", 0.3185, 0.0853, 0.8897], ["H", "4f", 0.1015, 0.6272, 0.3235], ["H", "4f", 0.1594, 0.0756, 0.8788], ["H", "4f", 0.2326, 0.0386, 0.5153], ["H", "4f", 0.2936, 0.6273, 0.1195], ["H", "4f", 0.3212, 0.5939, 0.657], ["H", "4f", 0.3965, 0.5379, 0.8774]], "relaxed_in": "r²SCAN+rVV10", "before_relaxation": {"source": "a calculated one from the Materials Project", "space_group": "P2_1/m", "cell": {"a": 6.635, "b": 7.081, "c": 10.812, "beta": 97.36}, "sites": [["Mo", "2e", 0.2308, 0.25, 0.2409], ["C", "2e", 0.4086, 0.25, 0.8831], ["C", "2e", 0.7899, 0.25, 0.4976], ["O", "2e", 0.2374, 0.25, 0.4068], ["O", "2e", 0.4896, 0.25, 0.2031], ["O", "4f", 0.1062, 0.037, 0.1807], ["N", "2e", 0.6118, 0.25, 0.8867], ["N", "2e", 0.8709, 0.25, 0.6177], ["N", "4f", 0.2469, 0.5865, 0.5635], ["N", "4f", 0.3099, 0.0848, 0.8838], ["H", "4f", 0.1137, 0.6276, 0.3318], ["H", "4f", 0.1543, 0.0747, 0.874], ["H", "4f", 0.2394, 0.0388, 0.5149], ["H", "4f", 0.3101, 0.6276, 0.1242], ["H", "4f", 0.3228, 0.5923, 0.6514], ["H", "4f", 0.3876, 0.5384, 0.8742]]}}, "values": {"formation_energy_eV_per_atom": -0.707, "energy_above_hull_meV_per_atom": 7, "cohesive_energy_eV_per_atom": 4.29, "band_gap_eV": 4.64, "gap_is_direct": false, "least_direct_gap_eV": 4.7, "density_g_per_cm3": 2.01, "volume_Å3_per_atom": 9.26, "magnetic_order": "none", "covalent_groups_of_non_metals_per_formula_unit": {"CH6N3": 2}, "dimensions_of_bonding": 0, "is_polar": false, "nearest_neighbours_Å": {"N–H": 1.01, "C–N": 1.33, "Mo–O": 1.76}, "neighbours": {"Mo": "4 O (1 at 1.76, 2 at 1.77 and 1 at 1.78 Å) [MoO₄ tetrahedron]", "C1 and C2": "3 N at 1.33 Å", "O1, O2 and O3": "1 Mo at 1.76 to 1.78 Å", "N1, N2, N3 and N4": "2 H at 1.01 to 1.02 Å (116 to 119° apart) and 1 C at 1.33 Å", "H1, H2, H3, H4 and H6": "1 N at 1.02 Å, facing 1 O at 1.84 to 1.92 Å (N–H···O 154 to 173°)", "H5": "1 N at 1.01 Å, facing 1 O at 2.08 Å (N–H···O 149°)"}, "lowest_mixture_of_other_formulas": [{"formula": "(NH4)2MoO4", "space_group": "P2_1/c", "share_of_atoms": 0.6, "formation_energy_eV_per_atom": -1.036, "structure_is_from": "the Materials Project"}, {"formula": "C3H6N6", "space_group": "P2_1/c", "share_of_atoms": 0.4, "formation_energy_eV_per_atom": -0.23}], "energy_above_that_mixture_meV_per_atom": 7}, "notes_on_the_results": {"notes": ["The strongest bonds, judged by their lengths, form separate CH₆N₃ and MoO₄ groups, and the shortest contact between those is O–H at 1.84 Å. Between atoms other than H it is O–N at 2.83 Å.", "The relaxed crystal is itself among the listed phases, one from the Materials Project, and the Materials Project or the COD lists a sample in its space group.", "No moments survive from a start with parallel spins.", "The band gap is indirect, from Γ to a point near k = (0.5, 0.42, 0). The least direct gap lies at the zone-boundary point k = (0.5, 0, −0.5). Here k is in the reciprocal axes of the conventional cell."]}, "run_times": {"relaxation_and_ground_state": ["The learned potential PET-MAD, first guess at the structure, which DFT may not use (50 atoms): 18 s on 4 vCPUs (AMD EPYC).", "r²SCAN+rVV10 single point (50 atoms, 24 k-points, spin-polarised): 11 s on 16 vCPUs (AMD EPYC).", "r²SCAN+rVV10 relaxation, 2 runs (50 atoms): 13 s (24 k-points, 10 steps) and 16 s (90 k-points, 2 steps) on 16 vCPUs (AMD EPYC).", "r²SCAN+rVV10 single point with band energies, 3 runs (50 atoms, 24 k-points): from 10 s (bands at 24 k-points) to 19 s (bands at 74 k-points) on 16 vCPUs (AMD EPYC), summing to 45 s.", "Together these used 24 vCPU-minutes."]}}